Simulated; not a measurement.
{"formula": "AlGeO3", "space_group": "P-31m", "property": "electronic permittivity and Born charges", "method": {"name": "HSE06 perturbation theory, with the ions held, on the structure from r²SCAN", "program": "dft", "known_error": "In our tests of HSE06 on 19 crystals without moments, the electronic permittivity was typically 2% from the measured one, and at worst 35% too low."}, "notes": ["The indices and the reflectance, at normal incidence, hold well below the gap and above the vibrations, and the polarisability is by Clausius and Mossotti's relation. A single permittivity is a mean over directions, and the single index and the reflectance follow from the mean electronic permittivity. The principal indices are listed lowest first, and the birefringence is their spread.", "Tensors have x along a and y in the plane of a and b, and a Born tensor is that of the atom at its site's listed position, with a row for each direction of the field.", "The structure's stability wasn't tested in HSE06.", "The remaining notes are on the crystal's structure and ground state.", "The gap in r²SCAN is typically 20 to 30% too narrow, by our tests."], "structure": {"cell": {"a": 4.822, "c": 5.785}, "sites": [["Al", "2c", "1/3", "2/3", 0], ["Ge", "2e", 0, 0, 0.2916], ["O", "6k", 0.3446, 0, 0.1798]], "relaxed_in": "r²SCAN", "starting_structure": "a calculated one from the Open Quantum Materials Database"}, "values": {"electronic_permittivity": 3.21, "refractive_index": 1.79, "principal_refractive_indices": [1.764, 1.764, 1.844], "birefringence": 0.079, "reflectance_below_the_gap": 0.08, "electronic_polarisability_Å3_per_formula_unit": 5.89, "electronic_permittivity_tensor": [[3.11, 0, 0], [0, 3.11, 0], [0, 0, 3.4]], "born_charges_e": [{"site": "Al", "mean": 3.15, "tensor": [[3.29, 0, 0], [0, 3.29, 0], [0, 0, 2.85]]}, {"site": "Ge", "mean": 2.87, "tensor": [[2.78, 0, 0], [0, 2.78, 0], [0, 0, 3.04]]}, {"site": "O", "mean": -2.0, "tensor": [[-2.37, 0, 0.78], [0, -1.68, 0], [0.72, 0, -1.96]]}]}, "ground_state": {"method": "r²SCAN", "program": "dft", "energy_above_hull_meV_per_atom": 19, "magnetic_order": "none"}, "run_times": {"this_property": ["HSE06 single point (10 atoms, 3×3×3 k-mesh): 7 s on 16 vCPUs (AMD EPYC).", "HSE06 DFPT permittivity and Born charges with their ground state (10 atoms, 3×3×3 k-mesh, 4×4×4 k-mesh for the field's response in a reduced basis, 800-point k-mesh for the sum of the electric susceptibility, 18-point k-mesh for the exact exchange in that response): 6.8 min on 16 vCPUs (AMD EPYC).", "Together these used 1.8 vCPU-hours."]}}